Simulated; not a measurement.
{"formula": "CaMg4V3O12", "space_group": "Cc", "property": "electric field gradients and quadrupole couplings", "method": {"name": "r²SCAN+U (U = 1 eV on V)", "program": "dft", "known_error": "In our tests on 74 crystals, none a known magnet or with a U, 83 quadrupole couplings lay typically 10% from the measured ones, but small ones can be far off, and in four salts with nearly degenerate d orbitals Fe's Mössbauer splittings were mostly 1.6 to 3 times too large."}, "notes": ["The gradients are for atoms at rest. Vzz is the tensor's principal value of largest size. A coupling is the size of eQVzz/h, for the isotope's tabulated quadrupole moment Q (Stone, IAEA, INDC(NDS)-0833, 2021). A site's number counts its element's sites in the structure's order.", "The gradients are those of the magnetic state, whose order, uneven filling of the orbitals or slight distortion can give a site a gradient or an asymmetry that the structure's symmetry forbids. Where it makes a site's atoms differ, the largest is given. An NQR line leaves out the hyperfine field of that order, which would split it.", "The remaining notes are on the crystal's structure and ground state.", "r²SCAN+U can choose the wrong magnetic order, or give one to a crystal that really has none.", "A U can give moments to a compound with one d electron that really has none, as it does the metal SrVO₃, and VO₂, whose ions really pair."], "caution": "Some of these results are doubtful; see the notes after them.", "values": {"sites": {"Ca": {"Vzz_1e21_V_per_m2": 1.78, "asymmetry": 0.46, "isotope": "43Ca", "quadrupole_coupling_size_MHz": 1.75, "highest_NQR_line_MHz": 0.368}, "Mg1": {"Vzz_1e21_V_per_m2": 0.7, "asymmetry": 0.87, "isotope": "25Mg", "quadrupole_coupling_size_MHz": 3.37, "highest_NQR_line_MHz": 0.909}, "Mg2": {"Vzz_1e21_V_per_m2": -1.68, "asymmetry": 0.49, "isotope": "25Mg", "quadrupole_coupling_size_MHz": 8.11, "highest_NQR_line_MHz": 2.33}, "Mg3": {"Vzz_1e21_V_per_m2": 0.46, "asymmetry": 0.83, "isotope": "25Mg", "quadrupole_coupling_size_MHz": 2.23, "highest_NQR_line_MHz": 0.608}, "Mg4": {"Vzz_1e21_V_per_m2": -1.36, "asymmetry": 0.47, "isotope": "25Mg", "quadrupole_coupling_size_MHz": 6.56, "highest_NQR_line_MHz": 1.89}, "V1": {"Vzz_1e21_V_per_m2": 4.06, "asymmetry": 0.68, "Vzz_axis": "at 86° to its shortest bond (to O)", "isotope": "51V", "quadrupole_coupling_size_MHz": 5.1, "highest_NQR_line_MHz": 1.04}, "V2": {"Vzz_1e21_V_per_m2": -8.33, "asymmetry": 0.25, "Vzz_axis": "at 77° to its shortest bond (to O)", "isotope": "51V", "quadrupole_coupling_size_MHz": 10.5, "highest_NQR_line_MHz": 2.23}, "V3": {"Vzz_1e21_V_per_m2": 3.96, "asymmetry": 0.02, "Vzz_axis": "at 57° to its shortest bond (to O)", "isotope": "51V", "quadrupole_coupling_size_MHz": 4.98, "highest_NQR_line_MHz": 1.07}, "O1": {"Vzz_1e21_V_per_m2": -1.91, "asymmetry": 0.8, "isotope": "17O", "quadrupole_coupling_size_MHz": 1.18, "highest_NQR_line_MHz": 0.322}, "O2": {"Vzz_1e21_V_per_m2": 2.23, "asymmetry": 0.15, "isotope": "17O", "quadrupole_coupling_size_MHz": 1.38, "highest_NQR_line_MHz": 0.413}, "O3": {"Vzz_1e21_V_per_m2": 2.89, "asymmetry": 0.98, "isotope": "17O", "quadrupole_coupling_size_MHz": 1.79, "highest_NQR_line_MHz": 0.474}, "O4": {"Vzz_1e21_V_per_m2": 2.45, "asymmetry": 0.29, "isotope": "17O", "quadrupole_coupling_size_MHz": 1.52, "highest_NQR_line_MHz": 0.448}, "O5": {"Vzz_1e21_V_per_m2": 4.12, "asymmetry": 0.25, "isotope": "17O", "quadrupole_coupling_size_MHz": 2.55, "highest_NQR_line_MHz": 0.756}, "O6": {"Vzz_1e21_V_per_m2": -1.76, "asymmetry": 0.84, "isotope": "17O", "quadrupole_coupling_size_MHz": 1.09, "highest_NQR_line_MHz": 0.296}, "O7": {"Vzz_1e21_V_per_m2": 4.0, "asymmetry": 0.21, "isotope": "17O", "quadrupole_coupling_size_MHz": 2.47, "highest_NQR_line_MHz": 0.736}, "O8": {"Vzz_1e21_V_per_m2": 2.47, "asymmetry": 0.38, "isotope": "17O", "quadrupole_coupling_size_MHz": 1.53, "highest_NQR_line_MHz": 0.446}, "O9": {"Vzz_1e21_V_per_m2": 2.51, "asymmetry": 0.49, "isotope": "17O", "quadrupole_coupling_size_MHz": 1.56, "highest_NQR_line_MHz": 0.447}, "O10": {"Vzz_1e21_V_per_m2": -2.92, "asymmetry": 0.93, "isotope": "17O", "quadrupole_coupling_size_MHz": 1.81, "highest_NQR_line_MHz": 0.484}, "O11": {"Vzz_1e21_V_per_m2": 2.47, "asymmetry": 0.41, "isotope": "17O", "quadrupole_coupling_size_MHz": 1.53, "highest_NQR_line_MHz": 0.445}, "O12": {"Vzz_1e21_V_per_m2": 2.31, "asymmetry": 0.32, "isotope": "17O", "quadrupole_coupling_size_MHz": 1.43, "highest_NQR_line_MHz": 0.421}}}, "structure": {"cell": {"a": 9.75, "b": 9.747, "c": 10.698, "beta": 116.22}, "sites": [["Ca", "4a", 0.0005, 0.131, 0.0004], ["Mg", "4a", 0.125, 0.3741, 0.2544], ["Mg", "4a", 0.1266, 0.131, 0.747], ["Mg", "4a", 0.2176, 0.3686, 0.9547], ["Mg", "4a", 0.2711, 0.1269, 0.5462], ["V", "4a", 0.3319, 0.1633, 0.2504], ["V", "4a", 0.4189, 0.4237, 0.75], ["V", "4a", 0.4948, 0.1213, 1.0005], ["O", "4a", 0.0202, 0.2667, 0.816], ["O", "4a", 0.0676, 0.4618, 0.4017], ["O", "4a", 0.0897, 0.0218, 0.3791], ["O", "4a", 0.1213, 0.2517, 0.59], ["O", "4a", 0.1974, 0.2803, 0.1197], ["O", "4a", 0.2288, 0.0086, 0.1775], ["O", "4a", 0.2859, 0.2324, 0.3873], ["O", "4a", 0.2899, 0.4696, 0.8126], ["O", "4a", 0.3216, 0.1986, 0.9086], ["O", "4a", 0.4043, 0.4733, 0.1145], ["O", "4a", 0.4399, 0.2625, 0.6946], ["O", "4a", 0.4664, 0.001, 0.6014]], "relaxed_in": "r²SCAN+U (U = 1 eV on V)", "starting_structure": "a guess, made by putting other elements into another crystal's structure, and relaxing or resizing it with learned potentials"}, "ground_state": {"method": "r²SCAN+U", "program": "dft", "energy_above_hull_meV_per_atom": 4, "magnetic_order": "ferromagnetic", "kind_of_order_is_decided_in_this_method": false}, "notes_on_the_results": {"notes": ["By Löwdin's projections, V1's d orbitals hold 3.24 electrons, and dxy + dx²−y² − (dxz + dyz)/2 − dz² is −0.14, with z along the axis of Vzz; V2's d orbitals hold 3.23 electrons, and dxy + dx²−y² − (dxz + dyz)/2 − dz² is −0.10, with z along the axis of Vzz; V3's d orbitals hold 3.23 electrons, and dxy + dx²−y² − (dxz + dyz)/2 − dz² is +0.05, with z along the axis of Vzz. These counts move charge from anions to cations, so they compare only between sites with like neighbours, and to about 0.03 electron. A positive imbalance makes Vzz more positive, but uneven p orbitals, which aren't counted, often outweigh it.", "Where the asymmetry is near 1, Vzz's sign and axis say little.", "The remaining notes are on the crystal's structure and ground state.", "The magnetic order is undecided, since the lowest states are too close to rank with confidence.", "The electrons with a U may settle in several states, and this is the lowest that a search found in this cell."]}, "run_times": {"this_property": ["r²SCAN+U single point with electric field gradients (40 atoms, 96 k-points, spin-polarised): 1.9 min on 16 vCPUs (AMD EPYC).", "r²SCAN+U single point (40 atoms, 96 k-points, spin-polarised): 2.2 min on 16 vCPUs (AMD EPYC).", "Together these used 65 vCPU-minutes."]}}